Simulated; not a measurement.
{"formula": "AgIn5Te8", "space_group": "P-42m", "property": "refractive index and optical absorption", "method": {"name": "r²SCAN+rVV10 by independent particles, moved to HSE06's gap, without excitons, local fields, phonons or spin–orbit coupling", "program": "dft", "known_error": "In our tests on 54 crystals with direct gaps over 1.2 eV, it missed the refractive index measured below the gap by 3% on average, while Abbe numbers were about a quarter too high, and absorption near the edge was often only half the measured."}, "notes": ["If p, d or f levels of Te form a band edge, spin–orbit coupling mixes them, which can shrink the spread between polarisations.", "The onsets share the error of HSE06's gap. In our tests on 80 compounds of Cu or Ag, HSE06 missed the measured gap by 0.35 eV on average, and was usually too narrow.", "The remaining notes are on the crystal's structure and ground state.", "r²SCAN+rVV10 puts Cu's and Ag's filled d levels too high, so such a compound's gap is typically 0.6 to 1.1 eV too narrow, and can close.", "With spin–orbit coupling a gap in r²SCAN+rVV10 is usually too narrow, so it needn't be nearer the real one than the gap without."], "caution": "Some of these results are doubtful; see the notes after them.", "structure": {"cell": {"a": 6.23, "c": 12.595}, "sites": [["Ag", "1a", 0, 0, 0], ["In", "1b", 0.5, 0.5, 0.5], ["In", "4m", 0, 0.5, 0.244], ["Te", "4n", 0.2232, 0.2232, 0.3877], ["Te", "4n", 0.2727, 0.2727, 0.8883]], "relaxed_in": "r²SCAN+rVV10", "starting_structure": "a calculated one from the Materials Project"}, "values": {"refractive_index_at_long_wavelengths": 3.02, "electronic_permittivity": 9.13, "refractive_index_at_589_nm": 3.5, "refractive_index_at_589_nm_by_polarisation": {"across c": 3.39, "along c": 3.7}, "birefringence_at_long_wavelengths": 0.048, "birefringence_at_589_nm": 0.3, "abbe_number": null, "onset_of_direct_absorption_at_1_per_μm_eV": 1.19, "onset_above_band_gap_eV": 0.09, "onset_of_direct_absorption_at_10_per_μm_eV": 2.2, "direct_absorption_at_589_nm_per_μm": 9.8, "efficiency_of_an_ideal_solar_cell_0.5_μm_thick_by_direct_absorption_percent": 29.7}, "ground_state": {"method": "r²SCAN+rVV10", "program": "dft", "energy_above_hull_meV_per_atom": 0, "magnetic_order": "none"}, "notes_on_the_results": {"notes": ["Every transition is moved up by 0.36 eV, which makes the least direct gap 1.10 eV, as in HSE06. That is also its band gap.", "The transition across r²SCAN+rVV10's least direct gap, at Γ, is allowed: its Kane energy 2|p|²/m is 3.40 eV, as a mean over polarisations (5.1 across c and 0.00 along c). That is summed over the 2 transitions within about 0.03 eV of the lowest.", "Some polarisation reaches 1 per μm at 1.14 eV, and at 1.44 eV all of them do, a spread of 0.30 eV. By axis, it is first reached at 1.14 eV across c and 1.44 eV along c.", "Up to 8 eV, the mean ε₂, smoothed, has peaks of 9.1 at 3.0 eV and 13 at 4.8 eV.", "Light of 589 nm lies above the direct gap, so the index there is the real part of a complex one, which we haven't tested and which can change fast with the wavelength. The mean index rises by 0.2353 from 656 to 486 nm, for an Abbe number of 10.6, which doesn't count, since the crystal absorbs at or near those wavelengths.", "Sunlight (AM1.5G) offers 44.2 mA/cm² above the band gap of 1.10 eV, of which a film 500 nm thick on a mirror, with no reflection at its front, absorbs 39.9. With only the radiative loss of a perfect absorber with that gap, a film's efficiency would be 29.7%.", "Spin–orbit coupling, which is left out, narrows the least direct gap by 0.23 eV, and may move the onsets by as much. The absorption at 589 nm could then be much stronger."]}, "run_times": {"this_property": ["HSE06 single point with band energies (14 atoms, 75 k-points, bands at 4 k-points): 53 s on 32 vCPUs (AMD EPYC).", "HSE06 single point (14 atoms, 75 k-points): 1.8 min on 32 vCPUs (AMD EPYC).", "r²SCAN+rVV10 single point with independent-particle optics, 2 runs (14 atoms, 64 k-points): 51 s (1 k-point for the optics, 24 empty bands) and 16 min (84 empty bands) on 4 vCPUs (AMD EPYC).", "Together these used 2.5 vCPU-hours."]}}